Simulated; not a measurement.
{"formula": "AgCuAl2Te4", "space_group": "I-42m", "property": "piezoelectric response", "method": {"name": "r²SCAN+rVV10, from the Berry phases and stresses of strained cells, the Born charges and the vibrations at Γ, at 0 K, with the response to a field in r²SCAN", "program": "dft", "known_error": "In our tests of r²SCAN on three crystals like wurtzite, d₃₃ was 2 to 20% from the measured one, and a soft crystal's coefficients, or those whose electrons' and atoms' parts largely cancel, can be much further off."}, "notes": ["The coefficients are the independent ones of one domain, in Voigt's notation, with x along a and y in the plane of a and b. e is for a held strain, and d for a free crystal.", "The values leave out spin–orbit coupling.", "The remaining notes are on the crystal's structure and ground state.", "r²SCAN+rVV10 puts Cu's and Ag's filled d levels too high, so such a compound's gap is typically 0.6 to 1.1 eV too narrow, and can close.", "With spin–orbit coupling a gap in r²SCAN+rVV10 is usually too narrow, so it needn't be nearer the real one than the gap without."], "caution": "Some of these results are doubtful; see the notes after them.", "structure": {"cell": {"a": 6.072, "c": 12.382}, "sites": [["Ag", "2a", 0, 0, 0], ["Cu", "2b", 0, 0, 0.5], ["Al", "4d", 0, 0.5, 0.25], ["Te", "8i", 0.2368, 0.2368, 0.3747]], "relaxed_in": "r²SCAN+rVV10", "starting_structure": "a calculated one from the Alexandria database"}, "values": {"largest_longitudinal_e_C_per_m2": 0.01, "largest_longitudinal_d_pC_per_N": 0.2, "largest_shear_d_pC_per_N": 0.7, "size_of_hydrostatic_d_pC_per_N": 0.0, "largest_longitudinal_g_mV_m_per_N": 2.7, "largest_thickness_coupling_k2_percent": 0.0, "largest_shear_thickness_coupling_k2_percent": 0.0, "largest_clamped_film_e31f_C_per_m2": 0.02, "largest_harvesting_figure_GPa": 0.0, "e_C_per_m2": {"e14": 0.02, "e36": -0.01}, "d_pC_per_N": {"d14": 0.7, "d36": -0.2}, "elastic_constants_GPa": {"C11": 73.3, "C12": 48.2, "C13": 45.6, "C33": 72.8, "C44": 27.6, "C66": 30.0}}, "ground_state": {"method": "r²SCAN+rVV10", "program": "dft", "energy_above_hull_meV_per_atom": 22, "magnetic_order": "none"}, "notes_on_the_results": {"notes": ["The longitudinal e is largest in size along (x, y, z) = (0.58, 0.58, 0.58), at +0.01 C/m². Of that, +0.62 comes from the electrons with the atoms held, and −0.61 from the atoms' shifts, to which the vibration at 276 cm⁻¹ (82% Al and 18% Te, by kinetic energy) gives −0.34.", "A plate's most nearly longitudinal thickness vibration has a coupling k² of under 0.1%, however the plate is cut. A shear thickness vibration's k² is under 0.1% in any cut.", "In a film that its substrate holds in the plane, the transverse coefficient e₃₁,f, which is the charge on its faces for a stretch in the plane, is up to 0.02 C/m² in size, with the film's normal along (x, y, z) = (0.51, 0.51, 0.70). The harvesting figure e₃₁,f²/ε is under 0.1 GPa.", "In size, the largest longitudinal d is 0.2 pC/N, along (x, y, z) = (0.58, 0.58, 0.58). The largest voltage coefficient g of a plate with electrodes on its faces, which is d over the free crystal's permittivity, both along its normal, is 2.7 mV m/N, along (x, y, z) = (0.57, 0.57, 0.58). The largest shear coefficient of any cut is 0.7 pC/N in size, with the field along a, and the shear in the plane normal to the field. The crystal isn't polar, so an equal pressure on all sides gives no polarisation.", "No total e here reaches 0.1 C/m², and two programs' values can differ by 0.02 C/m², so e and the figures that follow from it are rough."]}, "run_times": {"this_property": ["r²SCAN+rVV10 finite-difference Γ-point phonons with their ground state (8 atoms, 5×5×5 k-mesh): 49 s on 16 vCPUs (AMD EPYC).", "r²SCAN DFPT permittivity and Born charges with their ground state (8 atoms, 5×5×5 k-mesh, 9×9×9 k-mesh for the density and further k-points of its own for the field's response): 2.3 min on 16 vCPUs (AMD EPYC).", "r²SCAN+rVV10 single point with Berry-phase polarisation, 4 runs (8 atoms, 6×6×6 k-mesh): 81 s to 2.2 min each on 4 vCPUs (AMD EPYC), summing to 6.9 min.", "r²SCAN+rVV10 single point with Berry-phase polarisation (8 atoms, 6×6×6 k-mesh): 49 s on 16 vCPUs (AMD EPYC).", "Together these used 90 vCPU-minutes."]}}